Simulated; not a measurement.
{"formula": "SrNi4P2", "space_group": "Cmmm", "property": "electric field gradients and quadrupole couplings", "method": {"name": "r²SCAN", "program": "our DFT code", "known_error": "In our tests on 74 crystals, 83 quadrupole couplings of various elements lay typically 10% from the measured ones, and within 25% four times in five, though small ones can be far off."}, "notes": ["The gradients are for atoms at rest. Vzz is the tensor's principal value of largest size. A coupling is the size of eQVzz/h, for the isotope's tabulated quadrupole moment Q (Stone, IAEA, INDC(NDS)-0833, 2021). A site's number counts its element's sites in the structure's order."], "caution": "Some of these results are doubtful; see the notes after them.", "structure": {"cell": {"a": 3.897, "b": 13.765, "c": 3.894}, "sites": [["Sr", "2a", 0, 0, 0], ["Ni", "4i", 0, 0.3067, 0], ["Ni", "4j", 0, 0.1936, 0.5], ["P", "4j", 0, 0.3765, 0.5]], "relaxed_in": "r²SCAN", "starting_structure": "a calculated one from the Alexandria database"}, "values": {"sites": {"Sr": {"Vzz_1e21_V_per_m2": -4.32, "asymmetry": 0.11, "isotope": "87Sr", "quadrupole_coupling_size_MHz": 31.8, "highest_NQR_line_MHz": 5.3}, "Ni1": {"Vzz_1e21_V_per_m2": -2.04, "asymmetry": 0.48, "Vzz_axis": "along a", "isotope": "61Ni", "quadrupole_coupling_size_MHz": 8.01, "highest_NQR_line_MHz": 4.15}, "Ni2": {"Vzz_1e21_V_per_m2": 2.77, "asymmetry": 0.69, "Vzz_axis": "along b", "isotope": "61Ni", "quadrupole_coupling_size_MHz": 10.8, "highest_NQR_line_MHz": 5.84}, "P": {"Vzz_1e21_V_per_m2": 3.02, "asymmetry": 0.08}}}, "ground_state": {"method": "r²SCAN", "program": "our DFT code", "energy_above_hull_meV_per_atom": 72, "magnetic_order": "none"}, "notes_on_the_results": {"notes": ["By Löwdin's projections, Ni1's d orbitals hold 8.89 electrons, and dxy + dx²−y² − (dxz + dyz)/2 − dz² is −0.15, with z along the axis of Vzz; Ni2's d orbitals hold 8.89 electrons, and dxy + dx²−y² − (dxz + dyz)/2 − dz² is +0.04, with z along the axis of Vzz. These counts move charge from anions to cations, so they compare only between sites with like neighbours, and to about 0.03 electron. A positive imbalance makes Vzz more positive, but uneven p orbitals, which aren't counted, often outweigh it.", "The gradient at Ni1 and Ni2 is less sure than the known error says. In our repeats of gradients over 0.3 × 10²¹ V/m² that passed our other checks, our DFT code's and VASP's sizes differed by over a quarter at 17 of 48 sites of Ni and 12 of 44 of Ir, against 4% of all others.", "At Sr and P, a coarser mesh of k-points may change the gradient by up to a quarter, or by 0.04 × 10²¹ V/m² where it is small."]}, "run_times": {"this_property": ["Our DFT code, r²SCAN single point with electric field gradients, 2 runs (7 atoms): 14 s (1,728 k-points) and 29 s (3,822 k-points) on 16 vCPUs.", "Our DFT code, r²SCAN single point (7 atoms, 972 k-points): 34 s on 4 vCPUs (Intel Xeon).", "Together these used 14 vCPU-minutes."]}}